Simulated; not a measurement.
{"subject": "Segregation of W in place of Si to the Σ5 (310)[001] symmetric tilt boundary of NiSi2 (fluorite)", "series": ["Guests in place of Si at the Σ5 (310)[001] symmetric tilt boundary of NiSi2 (fluorite), in which the guest changes", "W in place of Si at the grain boundaries of NiSi2 (fluorite), in which the boundary changes"], "method": "Plane-wave PAW r²SCAN, at a cutoff of 480 eV, with no spin–orbit coupling, zero-point energy or entropy. The periodic cell has 168 sites and one guest for every 0.92 nm² of the boundary, 10.1 Å from its images. Its size is fixed, and its second boundary, whose atoms are held, is 12.3 Å away. The learned potential PET-MAD proposed forms at the boundary from 91 starts. r²SCAN relaxed 8 of those forms, mostly the likeliest to be lowest. The perfect crystal, in a cell of 96 sites, was searched likewise. Throughout, the perfect crystal included, the guest replaces one Si atom. It may prefer another sort of site, which isn't compared here. A guest beside a vacancy wasn't tried, and a large one may lie lower there. Relaxations ran to 0.015 eV/Å, looser than the program's default, on 4 k-points with a Gaussian smearing of 0.25 eV. Each energy is a single point on 28 k-points, at a smearing of 0.15 eV, with a search for lower electronic states, extrapolated to no smearing. In those the program solves a few k-points and interpolates to the rest, which isn't its default, and the search's trials take a coarser mesh. The other cells' meshes are about as dense. The other methods are such single points on r²SCAN's lowest structures, scaled to their own volume of NiSi2: PBEsol (360 eV, lengths × 1.0007) and RPBE (360 eV, lengths × 1.0174). Neighbours are an element's atoms up to 1.25 times as far as its nearest. A segregation energy is a form's energy less that of the guest's lowest form in the perfect crystal, so a negative one means that the boundary binds it. Whether the guest would dissolve or precipitate isn't tested.", "known_errors": "In our tests on 6 cases in conducting compounds, twice the area moved the lowest segregation energy by 0.03 eV on average (3% of the mean size, and at most 0.05 eV), and the change in the work of separation by 0.02 eV on average (2% of the mean size, and at most 0.03 eV). Harder searches on other potentials found a form over 0.05 eV lower, in the bulk or at the boundary, in 1 of 20 random cases, and on the faces in 1 of 20. The wider cells were of NiAl, RuAl and TiN, the searches were in those, ZrN and TaN, and neither had a silicide or an antisite. ", "lab_check": "Too few measurements could be compared to pass or fail our segregation energies in conducting compounds. Against the only one, a loosely measured free energy in NiAl, r²SCAN bound the guest too strongly, by 438% of the measured size.", "clean_boundary": {"method": "r²SCAN", "crystal": "fluorite", "sigma": 5, "disorientation_deg": 36.87, "energy_J_m2": 0.841, "excess_volume_A": 0.36, "roomiest_hole_radius_A": 2.58, "roomiest_hole_radius_in_the_bulk_A": 2.33, "repeat_in_coincidence_cells": 1, "found_by": "A search of 4,698 trials on interatomic potentials, ranked by the learned PET-MAD, varied the grains' slide, the boundary's number of atoms and its repeat, at the crystal's composition. r²SCAN relaxed the lowest candidates, and this is the lowest of those that ended soundly, or the simplest that ties with it."}, "in_the_perfect_crystal": [{"form": "off its site, with one Si site left empty 2.4 Å away", "r²SCAN": {"site_without_the_guest": {"neighbours": "4 Ni at a mean 2.33 Å and 6 Si at a mean 2.69 Å", "Voronoi_volume_A3": 14.0}, "guest_off_that_site_A": 2.42, "guest_to_neighbours_A": {"Si": [2.4, 2.46, 2.46, 2.47, 2.47, 2.47, 2.47], "Ni": [2.74, 2.74, 2.74, 2.84, 2.84, 2.84]}, "guest_Voronoi_volume_A3": 12.4, "largest_move_of_the_host_A": 0.16, "guest_Bader_charge_e": 0.18}}], "at_the_boundary": [{"form": "off its site, 0.9 Å from the plane, with one Si site left empty 2.5 Å away", "such_places_per_nm2": 2.18, "r²SCAN": {"site_without_the_guest": {"neighbours": "3 Ni at a mean 2.27 Å and 6 Si at a mean 2.63 Å", "Voronoi_volume_A3": 14.0}, "guest_off_that_site_A": 2.52, "guest_to_neighbours_A": {"Si": [2.45, 2.47, 2.48, 2.51, 2.53, 2.59, 2.61], "Ni": [2.68, 2.72, 2.86, 2.86, 2.92, 2.98]}, "guest_Voronoi_volume_A3": 13.0, "largest_move_of_the_host_A": 0.32, "guest_Bader_charge_e": 0.41, "segregation_energy_eV": -0.72}}, {"form": "off its site, 1.0 Å from the plane, with one Si site left empty 2.8 Å away", "such_places_per_nm2": 2.18, "r²SCAN": {"site_without_the_guest": {"neighbours": "4 Ni at a mean 2.42 Å and 4 Si at a mean 2.54 Å", "Voronoi_volume_A3": 14.0}, "guest_off_that_site_A": 2.75, "guest_to_neighbours_A": {"Si": [2.47, 2.48, 2.49, 2.49, 2.5, 2.52, 2.56], "Ni": [2.77, 2.78, 2.78, 2.85, 2.9, 3.09]}, "guest_Voronoi_volume_A3": 12.9, "largest_move_of_the_host_A": 0.34, "guest_Bader_charge_e": 0.36}}, {"form": "off its site, on the plane, with one Si site left empty 2.6 Å away", "such_places_per_nm2": 2.18, "r²SCAN": {"site_without_the_guest": {"neighbours": "3 Ni at a mean 2.33 Å and 6 Si at a mean 2.64 Å", "Voronoi_volume_A3": 14.8}, "guest_off_that_site_A": 2.59, "guest_to_neighbours_A": {"Si": [2.41, 2.45, 2.52, 2.56, 2.57, 2.57, 2.68, 2.97], "Ni": [2.66, 2.72, 2.81, 2.94]}, "guest_Voronoi_volume_A3": 13.4, "largest_move_of_the_host_A": 1.04, "guest_Bader_charge_e": 0.32}}, {"form": "off its site, 0.9 Å from the plane, with one Si site (the roomiest) left empty 2.3 Å away", "such_places_per_nm2": 2.18, "r²SCAN": {"site_without_the_guest": {"neighbours": "1 Ni at a mean 2.19 Å and 4 Si at a mean 2.41 Å", "Voronoi_volume_A3": 16.1}, "guest_off_that_site_A": 2.33, "guest_to_neighbours_A": {"Si": [2.44, 2.47, 2.48, 2.51, 2.51, 2.53, 2.77], "Ni": [2.74, 2.74, 2.8, 2.87, 2.95, 3.01]}, "guest_Voronoi_volume_A3": 13.3, "largest_move_of_the_host_A": 0.37, "guest_Bader_charge_e": 0.36}}, {"form": "off its site, 0.8 Å from the plane, with one Si site left empty 2.5 Å away", "such_places_per_nm2": 2.18, "r²SCAN": {"site_without_the_guest": {"neighbours": "4 Ni at a mean 2.42 Å and 6 Si at a mean 2.81 Å", "Voronoi_volume_A3": 16.0}, "guest_off_that_site_A": 2.55, "guest_to_neighbours_A": {"Si": [2.45, 2.47, 2.49, 2.54, 2.55, 2.58, 2.64], "Ni": [2.67, 2.76, 2.89, 2.93, 2.99, 3.08]}, "guest_Voronoi_volume_A3": 14.0, "largest_move_of_the_host_A": 0.47, "guest_Bader_charge_e": 0.42}}, {"form": "off its site, 0.7 Å from the plane, with one Si site left empty 2.7 Å away", "such_places_per_nm2": 2.18, "r²SCAN": {"site_without_the_guest": {"neighbours": "4 Ni at a mean 2.33 Å and 6 Si at a mean 2.69 Å", "Voronoi_volume_A3": 13.9}, "guest_off_that_site_A": 2.68, "guest_to_neighbours_A": {"Si": [2.45, 2.47, 2.47, 2.5, 2.55, 2.55, 2.67], "Ni": [2.68, 2.83, 2.84, 2.87, 3.04, 3.08]}, "guest_Voronoi_volume_A3": 13.4, "largest_move_of_the_host_A": 0.43, "guest_Bader_charge_e": 0.37}}, {"form": "off its site, 2.4 Å from the plane, with one Si site (the tightest) left empty 2.5 Å away", "such_places_per_nm2": 2.18, "r²SCAN": {"site_without_the_guest": {"neighbours": "4 Ni at a mean 2.30 Å and 6 Si at a mean 2.69 Å", "Voronoi_volume_A3": 13.7}, "guest_off_that_site_A": 2.53, "guest_to_neighbours_A": {"Si": [2.38, 2.42, 2.48, 2.53, 2.57, 2.57, 2.62, 2.69], "Ni": [2.71, 2.73, 2.76, 2.85, 3.01]}, "guest_Voronoi_volume_A3": 12.7, "largest_move_of_the_host_A": 0.94, "guest_Bader_charge_e": 0.26, "segregation_energy_eV": 1.3}}], "lowest_form": {"segregation_energy_eV": {"r²SCAN": -0.72, "PBEsol": -0.78, "RPBE": -0.79}, "agreement": "The methods agree on the sign. In r²SCAN, PBEsol and RPBE the boundary binds the guest. They span 0.07 eV, or 9% of the largest."}, "cohesion": {"method": "The cell is parted at the weakest cut that was found for the clean boundary (others may be as weak) by 13 Å of vacuum, with a dipole correction, and relaxed. The change in the work of separation is the guest's energy on the faces less that in its lowest form at the boundary (Rice and Wang's measure), so a positive one strengthens it and a negative one embrittles it. This is ideal brittle parting, with no plasticity, and it matters only as far as the guest gathers there. r²SCAN relaxed 4 of the potential's forms on the faces.", "lab_check": "Too few measurements could be compared to pass or fail our changes to cohesion in conducting compounds. r²SCAN had the right sign for 0 of 2 guests that mechanical tests find to strengthen NiAl's boundaries, or for 2 of 2 with the guest left where the cut finds it. No other compound was checked.", "doubts": ["Some of these results are doubtful; see the notes after them."], "with_the_guest_in_its_lowest_form_on_or_just_under_either_face": {"form": "2.2 Å beneath the outermost plane of a face that ends in Si, with one Si site left empty 2.3 Å away", "r²SCAN": {"site_without_the_guest": {"neighbours": "2 Ni at a mean 2.31 Å and 4 Si at a mean 2.49 Å"}, "guest_off_that_site_A": 2.31, "guest_to_neighbours_A": {"Si": [2.51, 2.51, 2.53, 2.6, 2.6, 2.62, 2.64, 2.64], "Ni": [2.76, 2.77, 2.78, 2.8, 2.89]}, "guest_Voronoi_volume_A3": 13.6, "largest_move_of_the_host_A": 2.19, "guest_Bader_charge_e": 0.32, "change_in_work_function_eV": 0.1}, "at_this_coverage": {"r²SCAN": {"percent_of_the_clean_work": 4.5}}}, "with_the_guest_left_where_that_cut_finds_it": "That cut misses the guest, which stays 2.2 Å under a face.", "notes_on_the_results": {"doubts": ["A form that counts on the faces moves three or more of the host's atoms by over 0.6 Å in this narrow cell, so its energy may depend on the coverage. ", "So its faces are metastable, and the value of a guest that disturbs them is unsure by up to about 0.9 eV."]}}, "structure": {"about": "The lowest form at the boundary, relaxed in r²SCAN, in Å, from the guest outwards. The boundary is normal to z.", "cell": [[5.386, 8.516, 0.0], [-5.386, 8.516, 0.0], [0.0, 0.0, 24.56]], "atoms": "W 0.00 0.00 0.00; Si -1.56 0.13 -1.88; Si -0.07 2.21 -1.10; Si 1.46 0.82 1.83; Si 1.63 0.44 -1.86; Si -1.53 0.94 1.78; Si -1.42 -1.82 1.17; Si 1.37 -2.07 -0.80; Ni -1.20 -2.17 -1.04; Ni 2.71 -0.24 0.11; Ni -0.10 -0.79 2.75; Ni -2.85 -0.31 0.07; Ni -0.03 2.73 1.03; Ni 0.20 -1.19 -2.73; Si 1.48 2.94 -2.76; Si -1.44 3.01 -2.78; Si -1.44 -4.13 0.22; Si -3.97 0.37 -1.86; Si 4.05 0.11 -1.75; Si 4.00 0.87 1.78; Si 1.45 -4.21 0.30; Si 3.96 -1.77 1.16; Si 1.48 4.25 0.26; Si -4.08 0.89 1.74; Si 1.28 -2.50 3.60; Si 1.26 3.37 2.81; Si 1.28 0.01 4.40; Si -1.37 3.40 2.78; Si -1.21 -0.44 -4.42; Si -1.26 -2.95 -3.34; Ni -2.62 1.21 -3.62; Si -4.09 -1.78 1.25; Si -1.40 0.03 4.42; Si -1.49 4.40 0.19; Si -1.36 -2.50 3.67; Si 1.45 -0.44 -4.44; Ni 2.82 1.23 -3.62; Ni 2.65 1.70 3.62; Si 1.42 -2.97 -3.50; Ni 2.69 -3.44 2.11; Ni -2.75 1.71 3.61; Ni -2.77 -3.43 2.13; Ni 2.57 -3.95 -1.78; Ni -2.75 -3.93 -1.77; Si -1.25 2.08 -5.26; Ni 0.06 3.79 -4.41; Si 1.42 2.09 -5.26; Ni -0.04 -5.80 1.08; Si 1.28 -5.07 2.82; Si 3.98 0.02 4.43; Si -1.38 -5.11 2.80; Si -3.94 -0.45 -4.50; Si -4.07 0.03 4.44; Si 1.31 2.58 5.31; Si -1.43 2.58 5.31; Si 4.15 -0.44 -4.47; Ni -0.06 0.88 6.10; Ni 0.10 0.41 -6.15; Ni -0.07 -4.22 4.53; Ni 2.64 -1.64 5.35; Ni -2.54 -2.16 -5.23; Ni -0.07 4.27 4.53; Ni -2.73 -1.66 5.37; Si -1.34 -5.51 -2.73; Ni 2.79 -2.15 -5.23; Si 1.38 -5.60 -2.71; Ni 0.06 -4.69 -4.39; Ni -1.22 6.36 -1.06; Si 1.23 6.36 -1.09; Si -0.10 -6.53 -0.97; Si -1.31 5.52 -3.37; Si 1.45 5.49 -3.57; Si -3.98 2.12 -5.26; Si 1.29 -3.34 6.17; Si 1.28 5.98 3.74; Si 1.29 -0.78 7.01; Si -1.40 6.00 3.68; Si -1.37 -0.79 7.02; Si -1.26 -1.28 -6.97; Si -1.39 -3.36 6.22; Si 1.47 -1.28 -6.96; Si -1.25 -3.84 -6.07; Si 1.44 -3.83 -6.05; Si -1.26 4.68 -6.06; Si 1.45 4.68 -6.06; Ni 0.15 7.25 -2.87; Ni -2.61 2.97 -6.91; Ni 2.78 2.96 -6.91; Si -1.25 1.28 -7.84; Si 1.29 -5.91 5.31; Si -3.90 -1.27 -6.96; Si 1.45 1.27 -7.84; Si -1.42 -5.92 5.32; Si -1.42 1.76 7.79; Si 1.27 1.75 7.82; Si 4.00 -0.78 7.01; Si -4.10 -0.78 7.01; Si 1.29 5.15 6.21; Ni -0.03 7.69 2.78; Si 4.11 -1.27 -6.96; Si -1.40 5.16 6.20; Ni -0.01 -2.49 7.87; Ni 2.61 3.47 7.03; Ni 0.11 -2.98 -7.75; Ni -2.79 3.48 7.02; Si -1.24 -6.41 -5.27; Si -3.94 1.28 -7.86; Si 3.97 1.75 7.79; Si 4.13 1.28 -7.86; Si -4.12 1.75 7.81; Ni 2.63 0.09 8.66; Ni -2.59 -0.39 -8.67; Ni -2.75 0.10 8.65; Ni 2.79 -0.39 -8.67; Si -1.22 3.84 -8.54; Si 1.42 3.82 -8.59; Ni 0.11 5.55 -7.73; Si -1.40 -4.18 8.70; Ni 0.10 2.12 -9.52; Ni -0.13 2.56 9.41; Ni -0.05 -7.63 6.09; Si -1.23 -2.10 -9.46; Si -1.37 -1.58 9.56; Si 1.41 -1.68 9.54; Si -1.40 4.34 8.69; Si 1.43 -2.10 -9.49; Si -1.23 -4.68 -8.55; Si 1.42 -4.70 -8.59; Ni -0.02 6.04 7.87; Si 1.33 -4.21 8.90; Si 1.33 4.30 8.90; Ni 0.10 -8.08 -6.18; Si -3.98 -1.68 9.54; Si 4.01 -1.58 9.56; Si -3.96 -2.10 -9.48; Si -1.46 0.92 10.41; Si -1.27 0.39 -10.55; Si 1.48 0.40 -10.54; Si 1.42 1.18 10.50; Ni -0.13 -5.95 9.41; Ni -2.60 -3.80 -10.16; Si 3.93 0.92 10.41; Ni 2.80 -3.80 -10.15; Si -3.90 0.40 -10.54; Si -3.96 1.18 10.50; Ni -2.54 -3.25 10.50; Si 0.15 -0.66 11.29; Ni 0.09 -1.44 -11.23; Si 4.11 0.39 -10.55; Ni 2.84 -3.25 10.50; Ni 0.10 -6.39 -9.53; Si -1.23 6.42 -9.46; Si -1.28 3.06 -11.04; Si 1.45 3.04 -11.15; Si -1.23 3.42 11.18; Ni 1.26 3.44 11.20; Si -1.23 -5.09 11.18; Ni 1.26 -5.07 11.20; Si -1.29 -5.45 -11.04; Si -1.41 -2.98 -12.02; Si 1.45 -5.47 -11.15; Ni -2.54 1.57 -12.20; Si 1.51 -3.12 -12.08; Ni 2.85 1.57 -12.20; Ni 0.09 7.07 -11.23; Si -1.41 5.53 -12.02; Si 1.51 5.40 -12.08; Si 0.15 7.86 11.29"}, "run_times": ["relaxations with the learned potential PET-MAD, which propose the guest's sites, 3 runs (96 to 168 atoms): 44 to 839 s each on 16 vCPUs (AMD EPYC, Intel Xeon).", "r²SCAN relaxation, 16 runs (96 to 168 atoms): 52 to 905 s each on 8 vCPUs (AMD EPYC, AMD EPYC 9755, Intel Xeon, Intel Xeon 6975P-C).", "r²SCAN single point, with a search for lower electronic states, in the DFT code, 2 runs (96 atoms): 395 to 416 s each on 8 vCPUs (AMD EPYC, Intel Xeon).", "PBEsol stresses of the perfect crystal, for its lattice, in the DFT code (3 atoms): 6 s on 16 vCPUs (AMD EPYC).", "PBEsol single point, with a search for lower electronic states, in the DFT code, 2 runs (96 atoms): 155 to 198 s each on 8 vCPUs (AMD EPYC, Intel Xeon).", "RPBE stresses of the perfect crystal, for its lattice, in the DFT code (3 atoms): 6 s on 16 vCPUs (AMD EPYC).", "RPBE single point, with a search for lower electronic states, in the DFT code, 2 runs (96 atoms): 210 to 212 s each on 8 vCPUs (AMD EPYC, Intel Xeon).", "r²SCAN single point, with a search for lower electronic states, in the DFT code, 10 runs (168 atoms): 34 to 57 s each on one H100.", "PBEsol single point, with a search for lower electronic states, in the DFT code, 3 runs (168 atoms): 24 to 26 s each on one H100.", "PBEsol single point, with a search for lower electronic states, in the DFT code, 2 runs (168 atoms): 21 to 25 s each on one H200.", "RPBE single point, with a search for lower electronic states, in the DFT code, 3 runs (168 atoms): 20 to 49 s each on one H100.", "RPBE single point, with a search for lower electronic states, in the DFT code, 2 runs (168 atoms): 23 s each on one H200.", "r²SCAN relaxation (168 atoms): 20 s on one H200.", "r²SCAN relaxation, 8 runs (168 atoms): 15 to 24 s each on one H100.", "r²SCAN single point, with a search for lower electronic states, in the DFT code (168 atoms): 51 s on one H200."]}